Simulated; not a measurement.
{"formula": "Rb3NdDy2S6", "space_group": "C2/m", "property": "band gap", "method": {"name": "HSE06, without phonons or spin–orbit coupling", "program": "our DFT code", "known_error": "In our tests on six semiconductors with 4f electrons in the core, HSE06's gap was narrower than the measured one, mostly an edge of absorption, by 0.35 eV on average and by up to 0.6."}, "notes": ["HSE06's band edges were sought on its k-mesh, at points where the ground state's bands lie at or near their edges, and where its own levels pointed to a narrower gap. So a place that symmetry doesn't fix is usually taken from those bands, and is only rough.", "Real 4f levels can lie within the gap, and absorb light below it.", "Coordinates of k are in the reciprocal axes of the conventional cell.", "The remaining notes are on the crystal's structure and ground state.", "Nd and Dy are calculated as trivalent, with their 4f electrons held in the core, so those moments and levels are left out. Their PAW files are pslibrary's, regenerated with an added f projector that was set by agreement with VASP."], "values": {"band_gap_eV": 3.16, "gap_type": "indirect", "valence_top_at": "Γ", "conduction_bottom_at": "zone-boundary point k = (0, 1, 0)", "least_direct_gap_eV": 3.53, "least_direct_gap_at": "near k = (0.5, 0.36, −0.47)"}, "structure": {"cell": {"a": 7.084, "b": 12.269, "c": 7.976, "beta": 107.23}, "sites": [["Rb", "2a", 0, 0, 0], ["Rb", "4g", 0, 0.335, 0], ["Nd", "2d", 0, 0.5, 0.5], ["Dy", "4h", 0, 0.1668, 0.5], ["S", "4i", 0.2229, 0, 0.6954], ["S", "8j", 0.2365, 0.3289, 0.6959]], "relaxed_in": "r²SCAN+rVV10", "starting_structure": "a calculated one from the Alexandria database"}, "ground_state": {"method": "r²SCAN+rVV10", "program": "our DFT code", "energy_above_hull_meV_per_atom": 3, "band_gap_eV": 2.57, "magnetic_order_without_4f_moments": "none"}, "run_times": {"this_property": ["Our DFT code, HSE06 single point with band energies (12 atoms, 30 k-points, bands at 5 k-points): 2.9 min on 16 vCPUs (Intel Xeon)."]}}